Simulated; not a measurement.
{"formula": "CaZnOS", "space_group": "P6_3mc", "property": "relaxed structure and ground state", "method": {"name": "RPBE", "program": "dft", "in_general": "The crystal is relaxed with density functional theory in a plane-wave PAW code, using RPBE, a GGA functional, with spin. DFT starts from a learned potential's guess (PET-MAD or PET-OMat) where that lies near the starting structure, and from the starting structure too where the guess goes far. A few collinear magnetic orders are tried wherever a moment survives, and the relaxation keeps the starting symmetry unless such an order lowers it. All this is at 0 K, for perfectly ordered crystals, without zero-point energy, spin–orbit coupling, a Hubbard U or long-range dispersion forces."}, "values": {"volume_Å3_per_atom": 18.44, "density_g_per_cm3": 3.46, "formation_energy_eV_per_atom": -1.775, "band_gap_eV": 2.69, "least_direct_gap_eV": 2.69, "magnetic_order": "none"}, "structure": {"cell": {"a": 3.819, "c": 11.677}, "sites": [["Ca", "2b", "1/3", "2/3", 0], ["Zn", "2a", 0, 0, 0.2267], ["O", "2a", 0, 0, 0.0602], ["S", "2b", "1/3", "2/3", 0.3083]], "relaxed_in": "RPBE", "starting_structure": "a calculated one from the Materials Project", "before_relaxation": {"space_group": "P6_3mc", "cell": {"a": 3.779, "c": 11.515}, "sites": [["Ca", "2b", "1/3", "2/3", 0], ["Zn", "2a", 0, 0, 0.2287], ["O", "2a", 0, 0, 0.0609], ["S", "2b", "1/3", "2/3", 0.3107]]}}, "notes_on_the_results": {"notes": ["Relaxed CaZnOS: space group P6_3mc, 8 atoms in the primitive cell, 18.44 Å³ per atom, 3.46 g/cm³", "Neighbours: Ca has 3 O at 2.31 Å and 3 S at 3.14 Å [CaO₃S₃ octahedron, angles 75 to 111°; 1 more S at 3.60 Å]. Zn has 1 O at 1.94 Å and 3 S at 2.40 Å [ZnOS₃ tetrahedron, angles 105 to 113°]. O has 1 Zn at 1.94 Å and 3 Ca at 2.31 Å. S has 3 Zn at 2.40 Å and 3 Ca at 3.14 Å. The shortest Ca–Zn distance is 3.45 Å, Ca–Ca 3.82 Å and Zn–Zn 3.82 Å.", "Formation energy: −1.775 eV per atom, from fcc Ca (space group Fm-3m), hcp Zn (space group P6_3/mmc), O₂ molecules and orthorhombic S₈ (space group Fddd).", "Magnetism: no moments survive from a start with parallel spins.", "Band gap (RPBE): 2.69 eV, direct, at Γ."]}, "run_times": {"this_calculation": ["RPBE single point, 2 runs (8 atoms): 10 s (400 k-points) and 11 s (72 k-points, spin-polarised) on 4 vCPUs (Intel Xeon).", "RPBE relaxation (8 atoms, 72 k-points, 7 steps): 16 s on 4 vCPUs (Intel Xeon).", "RPBE single point with band energies, 2 runs (8 atoms, 72 k-points): 4 s (bands at 3 k-points) and 8 s (bands at 63 k-points) on 4 vCPUs (AMD EPYC).", "Together these used 3.3 vCPU-minutes."]}}